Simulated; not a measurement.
{"formula": "Sr3Pd4Ge2", "space_group": "C2/m", "property": "orbital make-up of the electronic states", "method": {"name": "r²SCAN, with Löwdin's projections of the states", "program": "our DFT code", "known_error": "In our tests on 61 crystals, our DFT code and VASP agreed within 0.05 eV on a centre and 1 point on a share nine times in ten, but another choice of orbitals often changes a share by 10 to 60% of itself, and typically moves a centre by 0.1 eV, or by 0.3 for an early metal's d and 0.7 for a metal's p."}, "notes": ["Our DFT code projects the states on free atoms' orbitals, made orthogonal by Löwdin's method, and our own script averages over energy, so counts and shares are approximate.", "A shell's centre is the mean energy of the middle 80% of its filled states, over all its element's atoms, and its marks are the means around their 10% and 90% points. Its count includes its share of the bonds, so a formally empty shell has one too.", "Energies are from the Fermi level, and states are counted down to −12 eV, or −17 for Ge 4s and Ge 4p. A shell may have gaps between its marks, so its centre is a mean and needn't be a level. Weight in a distant band can pull a mark far out, and the centre too.", "Densities of states are of both spins, and are converged to about 5%, except beside narrow peaks and in dips. Those at the Fermi level are averaged over about 0.1 eV, so beside a steep edge they take in its tail.", "The rest of the states lies in shells that aren't named, such as most elements' outer s, or in no orbital, as between the atoms. Most metals' empty p shells aren't projected on, so their neighbours' counts and shares take in part of that weight.", "The empty d shell of Sr is projected on for the shares, and not for the counts.", "The d shell of Sr is wide enough to take in part of the neighbours' states, so its weight at the Fermi level can be too high."], "structure": {"cell": {"a": 11.546, "b": 4.377, "c": 9.053, "beta": 111.33}, "sites": [["Sr", "2a", 0, 0, 0], ["Sr", "4i", 0.3757, 0, 0.3051], ["Pd", "4i", 0.1642, 0, 0.4352], ["Pd", "4i", 0.2797, 0, 0.9282], ["Ge", "4i", 0.3468, 0, 0.697]], "relaxed_in": "r²SCAN", "starting_structure": "a calculated one from the Alexandria database"}, "values": {"filled_shells": {"Pd 4d": {"electrons_per_atom": 9.5, "centre_eV": -3.04, "lower_mark_eV": -4.3, "upper_mark_eV": -1.9}, "Ge 4s": {"electrons_per_atom": 1.6, "centre_eV": -8.66, "lower_mark_eV": -9.6, "upper_mark_eV": -2.6}, "Ge 4p": {"electrons_per_atom": 3.3, "centre_eV": -2.75, "lower_mark_eV": -4.8, "upper_mark_eV": -0.4}}, "states_at_the_fermi_level_per_eV_per_atom": 0.49, "mean_states_per_eV_per_atom_in_ranges_from_the_fermi_level": {"−1.5 to 0 eV": 0.45, "−0.3 to 0 eV": 0.5, "0 to 0.3 eV": 0.43, "0 to 1.5 eV": 0.46}, "shares_at_the_fermi_level_percent": {"Ge 4p": 35, "Pd 4d": 24, "Sr 4d": 23, "Ge 4s": 2, "the rest": 16}, "states_at_the_fermi_level_per_eV_per_atom_of_its_element": {"Sr 4d": 0.34, "Pd 4d": 0.26, "Ge 4s": 0.055, "Ge 4p": 0.77}}, "ground_state": {"method": "r²SCAN", "program": "our DFT code", "energy_above_hull_meV_per_atom": 41, "magnetic_order": "none"}, "notes_on_the_results": {"notes": ["Within 1.5 eV of the Fermi level the density of states, per eV and atom and averaged over about 0.1 eV, is highest (0.57) at +0.55 eV. Within 1.5 eV of the Fermi level it is lowest (0.32) at −0.60 eV."]}, "run_times": {"this_property": ["Our DFT code, r²SCAN single point with density of states, 2 runs (9 atoms, 405 k-points, 2,048-point k-mesh for the density of states): 54 to 58 s each on 16 vCPUs (AMD EPYC).", "Of these, the runs added for the analysis of the shells (methods run: r²SCAN) used 15 vCPU-minutes.", "Of these, the runs added for the analysis of the Fermi level (methods run: r²SCAN) used 14 vCPU-minutes.", "A calculation may also rest on runs that weren't added for it."]}}